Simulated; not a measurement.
{"formula": "CrGe2F6", "space_group": "C2/c", "property": "magnetocrystalline anisotropy and orbital moments", "method": {"name": "r²SCAN with spin–orbit coupling, in the projected form, by second variation", "program": "dft", "known_error": "Our tests hardly cover such a crystal, and so don't give its error. r²SCAN has no unique form for spins that can tilt. On 60 random magnets with small cells, in the DFT code but with older PAW data and coarser k-meshes, the spin–orbit part in its multicollinear form, which we trust less, differed from the projected form's by a median of 21%, and had the other sign for 6. In the projected form, second variation came within 10% of self-consistent runs for 56 of the 58 of those that had both."}, "notes": ["Spin–orbit coupling is added to the collinear state by second variation. In r²SCAN the spin moments within atomic spheres are Cr ±3.13 μB. This calculation leaves out the U, so its moments and gap differ from the ground state's. Without spin–orbit coupling, and on a rough k-mesh, the gap is about 1.4 eV.", "The anisotropy is for 0 K, and includes the dipolar energy. We haven't tested the orbital moments against measurements.", "The remaining notes are on the crystal's structure and ground state.", "In our tests on five chlorides and bromides, the gap in r²SCAN with a U was up to 1.5 eV too narrow. We have tested no fluoride, whose gap may be several eV too narrow.", "r²SCAN+U+rVV10 can choose the wrong magnetic order, or give one to a crystal that really has none."], "caution": "Some of these results are doubtful; see the notes after them.", "structure": {"cell": {"a": 9.329, "b": 10.723, "c": 5.35, "beta": 108.26}, "sites": [["Cr", "4e", 0, 0.0852, 0.25], ["Ge", "8f", 0.1483, 0.3738, 0.1315], ["F", "8f", 0.1173, 0.3457, 0.4515], ["F", "8f", 0.1267, 0.0712, 0.6209], ["F", "8f", 0.1467, 0.1998, 0.1011]], "relaxed_in": "r²SCAN+U+rVV10 (U = 1 eV on Cr)", "starting_structure": "a calculated one from the Alexandria database"}, "values": {"anisotropy_constant_MJ_per_m3": 0.085, "anisotropy_energy_meV_per_magnetic_atom": 0.067, "easy_axis": "b", "hard_axis": "[0.35 0 1]", "direction_is_clear_of_the_known_error": null, "orbital_moments_μB": {"spins along b": {"Cr": -0.03}, "spins along [1 0 −0.64]": {"Cr": -0.026}}}, "ground_state": {"method": "r²SCAN+U+rVV10", "program": "dft", "energy_above_hull_meV_per_atom": 176, "magnetic_order": "antiferromagnetic"}, "notes_on_the_results": {"notes": ["In the calculated order, spins are opposed in all of the Cr–Cr pairs at 3.24 Å. The real crystal's pattern can be another.", "These values may be far off, even in sign, since it is an insulator whose Cr has 4 of one spin's d orbitals, and none of the other's, over 80% full.", "The easiest direction comes out as b. Spins along [1 0 −0.64] cost 0.067 meV per magnetic atom more, and along [0.35 0 1], the hardest, 0.517. The barrier between the first two is K = 0.085 MJ/m³. In our tests on insulators semilocal functionals have missed by as much as this K, so which direction is easiest is in some doubt.", "In meV per magnetic atom, the energy along [1 0 −0.64] less that along b is made of +0.076 from spin–orbit coupling in second variation and −0.009 from the dipolar fields between the atoms (without a sample's shape). Half the change in each element's spin–orbit energy is Cr +0.077, Ge +0.000, F −0.001. That splits what two elements cause together equally between them, and would add up to the first part if second order were exact.", "Orbital moments are means over a site's atoms, projected on orthogonalised (Löwdin) atomic orbitals, in second variation, and positive where parallel to the atom's spin.", "The dipolar part is summed over the spin density of the run without spin–orbit coupling. It leaves out each atom's field on itself, taking an atom to be all the points that lie nearest to it. With touching spheres as the atoms, it would be +0.000 meV per magnetic atom, in place of −0.009.", "In its projected form, r²SCAN sees the spin density only along the direction that is being tested, so a tilt of the spins away from that direction has no exchange field.", "The finest k-mesh has 360 points, with a smearing of 0.05 eV. The directions are compared by their free energies at that smearing. The PAW data and the cutoff, of 627 eV, are the defaults of the DFT code.", "The remaining notes are on the crystal's structure and ground state.", "The crystal's relaxation moved far from the starting structure.", "Another structure of this formula, one from Alexandria in space group P-1, lies 45 meV per atom below the crystal."]}, "run_times": {"this_property": ["r²SCAN single point (18 atoms, 45 k-points, spin-polarised): 35 s on 4 vCPUs (Intel Xeon).", "NumPy and SciPy, dipolar sum over the spin density: 20 s on 4 vCPUs (Intel Xeon).", "r²SCAN single point with force-theorem magnetic anisotropy, continued from the converged state (18 atoms, 45 k-points, 360-point k-mesh for the non-self-consistent bands, spin-polarised): 4.9 min on 4 vCPUs (Intel Xeon).", "Together these used 23 vCPU-minutes."]}}